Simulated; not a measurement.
{"material": "amorphous Sn₅₃Ga₃₈Zn₉ oxide", "family": "amorphous oxide semiconductors", "design": {"base": "Sn", "second": "Ga", "second_percent": 38, "third": "Zn", "third_percent": 9, "fourth": null, "fourth_percent": 0}, "nominal_atomic_percent": {"Ga": 13.97, "O": 63.24, "Sn": 19.49, "Zn": 3.31}, "method": "One cell of this glass, which learned potentials quenched from the melt and DFT then relaxed. One cell's values scatter about the glass's. Springs kept the hot anions from pairing. So fast a quench leaves more disorder than a real glass has, and the composition may really crystallise or unmix. VASP then calculated the cells in r²SCAN+rVV10 at one k-point, without spin. A cell counts as relaxed if no force is over 0.15 eV/Å. A learned potential proposes how the ions follow a strain or a field, and directions in which it slides are pinned. That can leave one cell's modulus a fifth too high. The moduli are Voigt's averages, an upper bound. Neighbours are counted within 1.32 times the cation's usual distance to its three nearest anions, and their means are over the cations. The mean bond length averages each kind of bond's median. The formation energy is from the elements' crystals and molecules, whose runs had their own cutoff and k-meshes, with no correction. The electrons' responses are plain r²SCAN's. The spectrum is of independent electrons on a finer mesh, with the empty bands raised by HSE06's shift. Tauc's line is fitted where α is 30,000 to 200,000 per cm, and no gap is given where it ends well below the cells' lowest transitions. The index is at 633 nm, from ε∞ in a finite field, with that spectrum's dispersion.", "check_against_measurements": {"summary": "Against measurements on dense films and bulk glasses of oxides and oxynitrides, this method's mean error, and its root-mean-square error in a change, were: density 1% low and 5% (45 cases); Young's modulus 18% low and 21% (29 cases); index 1% high and 3% (34 cases); dielectric constant κ 3% low and 37% (76 cases); Tauc gap 13% low and 23% (31 cases, and 1 with no value). Over amorphous materials of all sorts, they were 1% high and 2% for 50 bond lengths, and 1% high and 13% for 53 coordination numbers. No formation energy or thermal conductivity was compared.", "properties": {"density": {"bar": "met", "least_change_taken_as_resolved": "12%"}, "Young's modulus": {"bar": "missed, with an error in a change of 21% (23% among films), against a bar of 11% and 64% for predicting no change", "least_change_taken_as_resolved": "26%"}, "refractive index": {"bar": "missed, with an error in a change of 4.1% among films, against a bar of 3.5% and 19% for predicting no change", "least_change_taken_as_resolved": "7%"}, "dielectric constant κ": {"bar": "missed, with an error in a change of 37% (45% among films), against a bar of 15% and 90% for predicting no change", "least_change_taken_as_resolved": "57%"}, "mean bond length": {"bar": "missed, with an error in a change of 2.7% among films, against a bar of 2% and 22% for predicting no change", "least_change_taken_as_resolved": "4%"}, "mean coordination number": {"bar": "missed, with an error in a change of 13% (15% among films), against a bar of 10% and 69% for predicting no change", "least_change_taken_as_resolved": "17%"}}}, "atoms_in_the_cell": {"Ga": 14, "O": 65, "Sn": 20, "Zn": 4}, "density_g_per_cm3": 5.964, "youngs_modulus_gpa": 110.466, "mean_coordination": 5.132, "mean_bond_length_angstrom": 2.0, "formation_energy_ev_per_atom": -1.804, "bulk_modulus_gpa": 105.451, "shear_modulus_gpa": 41.672, "failures": [], "structure_from_the_learned_potential": {"cubic_cell_side_angstrom": 10.917, "positions_angstrom": {"Ga": [[4.028, 2.965, 9.003], [5.813, 7.702, 1.596], [7.664, 6.733, 10.647], [8.014, 10.179, 1.471], [5.659, 0.867, 10.645], [3.43, 5.92, 9.005], [10.731, 1.005, 2.614], [1.142, 2.824, 4.527], [1.186, 7.943, 5.603], [4.843, 0.06, 2.718], [6.173, 5.519, 8.456], [6.532, 9.046, 9.197], [8.139, 7.598, 3.455], [0.068, 3.799, 1.271]], "O": [[0.356, 8.182, 9.691], [6.643, 10.696, 2.683], [10.537, 0.199, 8.625], [2.79, 1.982, 4.802], [7.425, 4.979, 9.798], [4.462, 1.222, 1.138], [3.774, 5.168, 2.402], [1.658, 4.709, 4.744], [4.665, 4.243, 4.519], [3.512, 7.837, 9.038], [1.836, 5.59, 8.065], [0.083, 7.553, 7.009], [0.272, 1.944, 0.989], [6.114, 3.394, 1.481], [1.448, 0.708, 6.956], [8.579, 8.24, 7.963], [0.303, 1.13, 4.389], [10.729, 3.46, 3.235], [8.747, 1.928, 5.652], [6.333, 7.877, 3.304], [7.591, 3.351, 3.85], [9.555, 5.078, 5.541], [6.424, 7.211, 9.359], [2.925, 7.37, 3.193], [1.415, 9.571, 4.746], [8.796, 5.859, 3.079], [7.431, 5.369, 6.984], [0.279, 2.992, 6.273], [2.212, 10.545, 10.394], [8.816, 2.366, 8.857], [9.552, 10.178, 0.213], [2.928, 7.093, 5.763], [5.491, 1.869, 9.149], [1.361, 0.0, 2.138], [9.723, 10.156, 6.307], [4.229, 7.377, 0.664], [9.112, 8.707, 2.275], [2.824, 9.407, 6.981], [3.443, 3.392, 7.29], [5.128, 10.081, 9.929], [2.54, 2.177, 9.818], [4.677, 4.645, 9.499], [4.706, 6.133, 7.43], [1.382, 8.253, 1.331], [3.786, 10.251, 4.046], [9.053, 3.807, 0.937], [7.436, 0.686, 0.18], [6.891, 0.013, 5.529], [3.851, 9.683, 1.646], [0.736, 5.472, 1.921], [5.96, 8.948, 7.287], [9.819, 5.439, 8.359], [0.132, 4.294, 10.304], [7.053, 8.714, 0.408], [7.5, 10.599, 8.45], [4.425, 0.829, 6.616], [2.583, 2.78, 2.073], [0.224, 7.242, 4.206], [5.309, 1.748, 3.783], [6.811, 6.134, 1.255], [8.942, 0.659, 2.688], [6.345, 2.816, 6.516], [8.307, 7.826, 5.313], [2.202, 5.964, 10.494], [9.493, 6.723, 10.906]], "Sn": [[4.196, 8.043, 7.107], [2.273, 1.297, 0.748], [0.459, 6.174, 9.413], [7.466, 1.201, 4.001], [9.126, 4.045, 9.781], [7.609, 4.497, 2.119], [9.145, 6.624, 6.821], [4.487, 2.628, 5.735], [3.534, 9.071, 10.627], [2.276, 9.303, 2.947], [10.48, 1.074, 6.327], [8.891, 0.567, 9.686], [4.469, 3.219, 2.501], [10.39, 8.4, 0.645], [10.705, 5.408, 3.82], [7.982, 3.784, 5.821], [2.809, 0.014, 5.683], [3.344, 5.744, 4.359], [2.501, 6.411, 1.445], [7.832, 9.463, 6.456]], "Zn": [[10.474, 9.157, 8.089], [1.649, 0.601, 8.817], [6.206, 0.977, 7.452], [1.598, 4.011, 7.094]]}}, "structure_relaxed_by_dft": {"cubic_cell_side_angstrom": 10.901, "positions_angstrom": {"Ga": [[4.017, 2.959, 8.978], [5.798, 7.697, 1.589], [7.654, 6.719, 10.629], [8.015, 10.175, 1.474], [5.649, 0.876, 10.638], [3.427, 5.915, 8.982], [10.72, 0.996, 2.613], [1.132, 2.817, 4.52], [1.179, 7.939, 5.604], [4.838, 0.057, 2.726], [6.161, 5.503, 8.445], [6.526, 9.034, 9.2], [8.137, 7.583, 3.453], [0.073, 3.786, 1.263]], "O": [[0.373, 8.176, 9.683], [6.635, 10.669, 2.684], [10.528, 0.211, 8.606], [2.79, 1.978, 4.776], [7.419, 4.957, 9.786], [4.44, 1.227, 1.148], [3.77, 5.148, 2.401], [1.656, 4.71, 4.744], [4.669, 4.246, 4.522], [3.498, 7.836, 9.022], [1.83, 5.6, 8.038], [0.077, 7.541, 7.01], [0.261, 1.923, 0.969], [6.093, 3.372, 1.475], [1.446, 0.721, 6.942], [8.565, 8.225, 7.972], [0.294, 1.113, 4.394], [10.71, 3.444, 3.221], [8.728, 1.923, 5.643], [6.322, 7.853, 3.305], [7.569, 3.354, 3.845], [9.543, 5.073, 5.524], [6.403, 7.192, 9.343], [2.942, 7.356, 3.189], [1.401, 9.563, 4.734], [8.787, 5.843, 3.063], [7.418, 5.36, 6.975], [0.258, 2.991, 6.264], [2.199, 10.534, 10.373], [8.818, 2.362, 8.818], [9.561, 10.175, 0.211], [2.925, 7.1, 5.75], [5.486, 1.868, 9.131], [1.378, 10.898, 2.143], [9.704, 10.131, 6.292], [4.218, 7.357, 0.652], [9.112, 8.7, 2.275], [2.796, 9.396, 6.979], [3.423, 3.392, 7.266], [5.114, 10.068, 9.934], [2.532, 2.182, 9.809], [4.678, 4.638, 9.482], [4.699, 6.135, 7.4], [1.391, 8.239, 1.331], [3.79, 10.221, 4.058], [9.036, 3.783, 0.925], [7.431, 0.694, 0.183], [6.887, 0.008, 5.518], [3.859, 9.66, 1.648], [0.737, 5.467, 1.917], [5.945, 8.945, 7.278], [9.81, 5.425, 8.341], [0.144, 4.282, 10.283], [7.057, 8.704, 0.396], [7.498, 10.586, 8.442], [4.414, 0.823, 6.607], [2.554, 2.787, 2.068], [0.215, 7.242, 4.194], [5.303, 1.745, 3.785], [6.794, 6.117, 1.257], [8.926, 0.661, 2.686], [6.335, 2.813, 6.509], [8.278, 7.807, 5.316], [2.201, 5.943, 10.478], [9.492, 6.712, 10.892]], "Sn": [[4.181, 8.044, 7.103], [2.262, 1.294, 0.745], [0.463, 6.169, 9.399], [7.452, 1.204, 3.997], [9.126, 4.036, 9.754], [7.593, 4.478, 2.103], [9.128, 6.613, 6.815], [4.48, 2.624, 5.727], [3.512, 9.057, 10.614], [2.285, 9.278, 2.951], [10.457, 1.068, 6.329], [8.887, 0.574, 9.673], [4.449, 3.204, 2.501], [10.385, 8.394, 0.644], [10.689, 5.402, 3.806], [7.976, 3.777, 5.816], [2.796, 0.016, 5.673], [3.348, 5.739, 4.365], [2.507, 6.391, 1.442], [7.816, 9.445, 6.46]], "Zn": [[10.471, 9.153, 8.081], [1.655, 0.614, 8.798], [6.195, 0.965, 7.441], [1.578, 4.028, 7.063]]}}, "run_times": ["melt and quench on the learned potential PET-MAD-S 1.6 (with VASP's single points, to correct its pressure), 6 runs (98 to 103 atoms): 2,838 to 5,295 s each on 16 vCPUs (AMD EPYC, Intel Xeon).", "r²SCAN+rVV10 relaxation in VASP, 6 runs (98 to 103 atoms): 670 to 3,891 s each on 16 vCPUs (AMD EPYC, Intel Xeon).", "r²SCAN response to a field in VASP, 4 runs (98 to 101 atoms): 1,877 to 2,728 s each on 16 vCPUs (AMD EPYC).", "r²SCAN+rVV10 force constants in VASP, 4 runs (98 to 101 atoms): 1,356 to 1,524 s each on 16 vCPUs (AMD EPYC, Intel Xeon).", "r²SCAN+rVV10 elastic constants in VASP, 6 runs (98 to 103 atoms): 1,982 to 3,184 s each on 16 vCPUs (AMD EPYC, Intel Xeon).", "HSE06 levels in VASP, 4 runs (98 to 101 atoms): 350 to 528 s each on 16 vCPUs (AMD EPYC).", "r²SCAN optical spectrum in VASP, 4 runs (98 to 101 atoms): 1,221 to 2,181 s each on 16 vCPUs (AMD EPYC, Intel Xeon)."]}